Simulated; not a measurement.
{"material": "amorphous La₆₂Hf₃₈ oxide", "nominal_atomic_percent": {"Hf": 14.13, "La": 23.05, "O": 62.83}, "how_its_cells_were_made": "The learned potential PET-MAD-S 1.6 cooled 6 melts of about 100 atoms (starting temperature 4300 to 4500 K) at 94 to 300 K/ps, with its pressure corrected to DFT's, to 45% of their starting temperature, and then to 300 K in a few ps. VASP, in r²SCAN+rVV10 without spin, then relaxed each glass's atoms and volume at 0 K. Springs kept the hot anions from pairing. So fast a quench leaves more disorder than a real glass has, and the composition may really crystallise or unmix.", "cell": "Number 5 of 6. One cell's values scatter about the glass's.", "atoms_in_the_cell": {"Hf": 14, "La": 22, "O": 61}, "structure": {"method": "A learned potential's quench, last relaxed in r²SCAN+rVV10 by our DFT code.", "cubic_cell_side_angstrom": 11.361, "positions_angstrom": {"Hf": [[4.94, 6.06, 9.59], [3.33, 2.33, 3.22], [8.88, 3.94, 2.99], [7.65, 8.44, 10.2], [4.13, 3.93, 0.58], [0.32, 3.57, 1.08], [9.82, 10.89, 6.31], [6.82, 10.2, 6.36], [8.6, 0.39, 9.59], [6.96, 6.55, 1.57], [11.24, 9.65, 9.57], [9.32, 9.09, 3.68], [6.86, 0.8, 3.71], [6.01, 0.89, 11.16]], "La": [[3.67, 0.47, 5.96], [2.42, 4.62, 6.76], [5.76, 4.14, 4.42], [8.41, 2.65, 6.87], [10.2, 5.63, 5.33], [4.37, 9.69, 9.36], [0.48, 2.0, 8.7], [3.57, 7.61, 1.09], [9.96, 0.11, 1.25], [2.37, 0.39, 0.02], [6.95, 6.32, 7.22], [1.9, 5.39, 3.38], [1.35, 9.77, 3.19], [5.81, 9.66, 2.11], [1.58, 5.68, 10.09], [7.98, 3.61, 10.66], [4.98, 2.73, 8.55], [0.96, 8.3, 6.27], [10.0, 6.03, 9.01], [4.36, 8.12, 4.91], [0.11, 2.03, 4.42], [10.49, 7.08, 1.24]], "O": [[10.74, 0.23, 10.11], [10.71, 5.09, 2.67], [9.59, 3.28, 4.82], [8.94, 4.99, 7.21], [8.14, 1.22, 0.07], [2.16, 4.83, 0.83], [3.35, 7.29, 10.07], [10.86, 7.85, 4.43], [0.89, 0.02, 1.7], [2.52, 6.72, 5.25], [8.61, 9.33, 5.57], [5.23, 5.73, 0.35], [3.33, 3.69, 4.82], [0.71, 4.32, 5.21], [3.68, 4.37, 9.91], [2.82, 2.15, 7.47], [10.53, 9.33, 2.05], [0.81, 4.2, 8.55], [2.77, 9.66, 5.78], [8.34, 7.69, 2.61], [9.43, 2.31, 9.05], [7.94, 0.61, 5.46], [1.47, 7.46, 1.99], [2.27, 0.86, 4.13], [8.48, 6.86, 11.19], [0.01, 7.75, 10.27], [6.94, 1.68, 9.2], [5.48, 7.03, 2.9], [3.6, 2.04, 1.23], [5.81, 10.47, 4.6], [7.85, 4.72, 1.42], [1.78, 10.2, 9.58], [0.97, 2.38, 11.05], [8.18, 10.71, 2.9], [10.96, 9.81, 7.6], [4.23, 4.23, 2.55], [7.35, 2.66, 3.32], [5.03, 1.69, 4.21], [6.14, 8.34, 6.37], [9.23, 9.76, 10.45], [1.45, 3.1, 2.75], [6.72, 10.48, 10.29], [6.67, 4.94, 9.24], [6.38, 8.17, 0.5], [4.02, 9.85, 0.31], [4.35, 0.78, 10.02], [5.98, 0.52, 1.79], [8.31, 10.93, 7.77], [7.91, 5.28, 4.21], [5.29, 10.94, 7.42], [0.22, 6.53, 7.36], [6.22, 3.43, 6.57], [10.75, 10.73, 4.52], [5.93, 7.8, 9.19], [4.53, 5.76, 7.61], [3.63, 9.16, 2.96], [10.65, 1.32, 6.63], [5.78, 2.94, 11.21], [10.81, 4.92, 11.18], [10.16, 2.49, 2.0], [8.47, 7.62, 8.51]]}}, "density": {"method": "The volume that VASP's r²SCAN+rVV10 gave after the learned potential's quench.", "known_error": "It was 4% from the measured density (root mean square) in 45 oxide glasses and dense films.", "g_per_cm3": 7.4}, "thermal_conductivity": {"method": "Calculated by the harmonic theory of Allen and Feldman, in r²SCAN+rVV10 without spin, by our plane-wave PAW DFT code. That relaxed the cell's atoms again at its volume, to 0.003 eV/Å, and found its force constants by perturbation theory, at 500 eV and Γ. They were interpolated to 4×4×4 wavevectors, with the long-ranged forces of the Born charges. A mode's diffusivity sums its couplings to the others by the heat flux, and we gave that sum's delta function a Gaussian's standard deviation of 0.92 meV, which is four spacings of the lower half of the modes. The modes have Bose–Einstein statistics, and the structure is frozen at every temperature. Anharmonicity, the long free paths of sound waves, any electrons' heat and a film's interfaces are left out.", "known_error": "It usually reads low, and it failed its check on films. For about 55 bulk oxide glasses at room temperature, it gave a median 0.8 of the measured value, and 0.65 to 1.1 for eight in ten. About a quarter of those were measured as diffusivities, which we multiplied by our own heat capacities. For 19 oxide and nitride films the median was 0.8 too, but that range was 0.5 to 1.6, and it predicted the changes between one laboratory's films no better than assuming none. In–Zn and In–Ga–Zn oxides read 0.45 to 0.75, and no oxide of Hf or Zr could be checked. Other temperatures are nearly unchecked, and the cold values can be much lower still, as Si₃N₄'s was at 100 K.", "at_300_k_w_per_m_k": 0.746, "along_x_y_and_z_at_300_k_w_per_m_k": [0.755, 0.705, 0.779], "by_temperature_w_per_m_k": {"100 K": 0.418, "150 K": 0.552, "200 K": 0.644, "250 K": 0.705, "300 K": 0.746, "400 K": 0.795, "500 K": 0.821, "600 K": 0.836}}, "dielectric_response": {"method": "Perturbation theory in r²SCAN+rVV10 by our DFT code, on a shifted 2×2×2 mesh, with the ions' part from the harmonic modes at Γ. One soft mode can dominate that part in a cell.", "known_error": "These weren't themselves checked against measurements. In 356 oxide cells both constants were a median 2% above those of a method in VASP, whose static constant erred by about 25% against measured oxides. That one was 1.6 to 1.8 times too high for five of nine films with much La or Zr, and only 0.4 to 0.6 of the four highest measured constants, those of Nb₂O₅, SrTa₂O₆, LaLuO₃ and a bismuth borate.", "electronic_dielectric_constant": 4.32, "static_dielectric_constant": 23.9, "mean_born_charges_e": {"Hf": 4.88, "La": 4.16, "O": -2.62}}, "notes_on_the_results": {"remarks": ["1 of the 6 melts showed Bragg peaks at first, and ended amorphous only when cooled again, faster."]}, "run_times": ["r²SCAN+rVV10 relaxation, perturbation theory with a field and Allen–Feldman sums in our DFT code (97 atoms): 785 s on 16 vCPUs (AMD EPYC)."]}